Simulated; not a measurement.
{"formula": "ZrSeS", "space_group": "P3m1", "property": "relaxed structure and ground state", "method": {"name": "revPBE", "program": "dft", "in_general": "The crystal is relaxed with density functional theory in a plane-wave PAW code, using revPBE, a GGA functional, with spin. DFT starts from a learned potential's guess (PET-MAD or PET-OMat) where that lies near the starting structure, and from the starting structure too where the guess goes far. A few collinear magnetic orders are tried wherever a moment survives, and the relaxation keeps the starting symmetry unless such an order lowers it. All this is at 0 K, for perfectly ordered crystals, without zero-point energy, spin–orbit coupling, a Hubbard U or long-range dispersion forces.", "caveats": ["Real crystals have S and Se mixed at random. This is an ordered model, with S on one side of each layer and Se on the other."]}, "caution": "Some of these results are doubtful; see the notes after them.", "values": {"volume_Å3_per_atom": 35.88, "density_g_per_cm3": 3.12, "formation_energy_eV_per_atom": -1.437, "band_gap_eV": 0.81, "least_direct_gap_eV": 1.3, "magnetic_order": "none"}, "structure": {"cell": {"a": 3.769, "c": 8.752}, "sites": [["Zr", "1a", 0, 0, 0], ["Se", "1b", "1/3", "2/3", 0.1874], ["S", "1c", "2/3", "1/3", 0.8415]], "relaxed_in": "revPBE", "starting_structure": "a calculated one from the Materials Project", "before_relaxation": {"space_group": "P3m1", "cell": {"a": 3.75, "c": 6.235}, "sites": [["Zr", "1a", 0, 0, 0], ["Se", "1b", "1/3", "2/3", 0.2591], ["S", "1c", "2/3", "1/3", 0.7784]]}}, "notes_on_the_results": {"notes": ["Relaxed ZrSeS: space group P3m1, 3 atoms in the primitive cell, 35.88 Å³ per atom, 3.12 g/cm³", "Neighbours: Zr has 3 S at 2.58 Å and 3 Se at 2.72 Å [ZrS₃Se₃ octahedron, angles 88 to 94°]. Se has 3 Zr at 2.72 Å. S has 3 Zr at 2.58 Å. The shortest Zr–Zr distance is 3.77 Å.", "The strongest bonds, judged by their lengths, form layers, and the shortest contact between those is Se–S at 6.12 Å.", "DFT ends in this structure from a learned potential's guess, which lay near the starting structure.", "Formation energy: −1.437 eV per atom, from hcp Zr (space group P6_3/mmc), trigonal Se (space group P3_121) and orthorhombic S₈ (space group Fddd).", "Magnetism: no moments survive from a start with parallel spins.", "Band gap (revPBE): 0.81 eV, indirect, from Γ to L. The least direct gap is 1.30 eV, at Γ."], "on_the_method": {"caveats": ["Its layers, chains or molecules are all but unbound in this functional, so its volume probably depends on where the relaxation stopped."]}}, "run_times": {"this_calculation": ["revPBE single point, 2 runs (3 atoms): 4 s (144 k-points, spin-polarised) and 5 s (576 k-points) on 4 vCPUs (AMD EPYC).", "revPBE relaxation, 3 runs (3 atoms): from 7 s (450 k-points, 4 steps) to 23 s (288 k-points, 16 steps) on 4 vCPUs (AMD EPYC), summing to 39 s.", "revPBE single point with band energies, 3 runs (3 atoms, 243 k-points): from 4 s (bands at 20 k-points) to 8 s (bands at 140 k-points) on 4 vCPUs (AMD EPYC), summing to 16 s.", "Together these used 4.3 vCPU-minutes."]}}